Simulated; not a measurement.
{"formula": "SrUO4", "space_group": "R-3m", "property": "lattice thermal conductivity", "of": {"temperature_K": 300}, "method": {"name": "the phonons' Boltzmann equation with three-phonon, four-phonon and isotope scattering, and wave-like tunnelling between branches, on forces from r²SCAN", "program": "The DFT code, phono3py 4.13 and FourPhonon 1.3, with our own scripts for the force constants", "known_error": "In our test of r²SCAN near 300 K on 44 crystals that are bonded in three dimensions, it lay typically 13% above single crystals' measured values and 50% above polycrystals', and one in ten was off by a factor of 2."}, "notes": ["The crystal is taken as perfectly ordered, and any mixing of its elements on one kind of site, as in a solid solution, would usually lower the conductivity, and greatly if their masses differ widely.", "The conductivity is a mean over directions, for the perfect lattice as it is at 0 K, whether or not that survives to this temperature.", "The force constants were fitted to the forces in 124 randomly displaced supercells, with Born charges found by perturbation theory with r²SCAN.", "The strongest bonds set the cubic forces' share, which says little of a loosely held atom.", "The carriers' medians are weighted by the heat that each mode carries, and that of the free path needn't be the product of the other two. These medians follow whichever modes still carry the heat, so more scattering can raise them.", "Branches are counted from the lowest at each wavevector.", "The phonons' mesh has 2,025 wavevectors, and a listed mode's share of the heat is that of all its equivalent wavevectors together. The modes nearest Γ also stand for the longer waves that the mesh misses, so their shares, and those of the lowest frequencies, depend on the mesh.", "Tunnelling between branches is in the conductivity, and is left out of the shares of the heat and of the medians.", "Wavevectors q are in the reciprocal axes of the conventional cell.", "The vibrations are calculated without spin–orbit coupling, which can shift them with such heavy atoms.", "The remaining notes are on the crystal's structure and ground state.", "Where empty 5f levels set the gap, that in r²SCAN can be far narrower than a hybrid functional's, and we haven't tested it against measurement.", "With spin–orbit coupling a gap in r²SCAN is usually too narrow, so it needn't be nearer the real one than the gap without."], "values": {"conductivity_W_per_m_K": 8.1, "conductivity_by_axis_W_per_m_K": {"a": 8.2, "b": 8.2, "c": 8.0}, "isotopically_pure_conductivity_W_per_m_K": 8.1, "conductivity_in_100_nm_grains_W_per_m_K": 5.8, "conductivity_by_axis_within_one_100_nm_grain_W_per_m_K": {"a": 6.1, "b": 6.1, "c": 5.2}, "frequency_below_which_heat_is_carried_in_100_nm_grains_cm-1": {"50%": 95, "90%": 386}, "percent_of_heat_by_the_lowest_three_branches_in_100_nm_grains": 66, "lattice_thermal_diffusivity_mm2_per_s": 3.3, "isochoric_heat_capacity_MJ_per_m3_K": 2.42, "heat_carriers": {"median_free_path_nm": 20, "median_speed_km_per_s": 2.8, "median_lifetime_ps": 7.3, "percent_of_heat_capacity_that_carries_half_the_heat": 2.5}, "frequency_below_which_heat_is_carried_cm-1": {"50%": 76, "90%": 333}, "percent_of_heat_by_frequency_cm-1": {"0 to 50": 33, "50 to 100": 32, "100 to 150": 15, "150 to 200": 4, "200 to 250": 1, "250 to 300": 3, "300 to 350": 3, "350 to 400": 2, "400 to 450": 2, "over 450": 5}, "percent_of_heat_by_branch": {"1": 24, "2": 28, "3": 23, "4": 4, "5": 3, "6": 2, "7 to 18": 16}, "modes_that_carry_the_most_heat": [{"branch": 2, "at": "q = (1/15, 0, 0)", "equivalent_wavevectors": 6, "frequency_cm-1": 22, "speed_km_per_s": 3.3, "lifetime_ps": 100, "percent_of_heat": 4.0}, {"branch": 3, "at": "q = (1/15, 0, 0)", "equivalent_wavevectors": 6, "frequency_cm-1": 34, "speed_km_per_s": 5.2, "lifetime_ps": 44, "percent_of_heat": 4.0}, {"branch": 1, "at": "q = (0, 1/15, 1/3)", "equivalent_wavevectors": 6, "frequency_cm-1": 25, "speed_km_per_s": 3.0, "lifetime_ps": 88, "percent_of_heat": 2.3}, {"branch": 1, "at": "q = (0, 0, 1/3)", "equivalent_wavevectors": 2, "frequency_cm-1": 20, "speed_km_per_s": 3.3, "lifetime_ps": 150, "percent_of_heat": 1.8}, {"branch": 2, "at": "q = (0, 0, 1/3)", "equivalent_wavevectors": 2, "frequency_cm-1": 20, "speed_km_per_s": 3.3, "lifetime_ps": 150, "percent_of_heat": 1.8}, {"branch": 3, "at": "q = (1/15, 0, 1/3)", "equivalent_wavevectors": 6, "frequency_cm-1": 49, "speed_km_per_s": 5.3, "lifetime_ps": 21, "percent_of_heat": 1.8}, {"branch": 3, "at": "q = (0, 0, 1/3)", "equivalent_wavevectors": 2, "frequency_cm-1": 32, "speed_km_per_s": 5.2, "lifetime_ps": 47, "percent_of_heat": 1.4}, {"branch": 3, "at": "q = (1/15, 1/15, 1/3)", "equivalent_wavevectors": 12, "frequency_cm-1": 67, "speed_km_per_s": 4.9, "lifetime_ps": 12, "percent_of_heat": 1.4}], "heat_capacity_weighted_anharmonic_linewidth_percent_of_frequency": 1.9, "cubic_forces_at_classical_thermal_displacements_percent_of_harmonic": 13, "four_phonon_percent_of_heat_carrying_phonons_scattering": 4, "tunnelling_percent_of_conductivity": 3}, "structure": {"cell": {"a": 3.921, "c": 18.556}, "sites": [["Sr", "3a", 0, 0, 0], ["U", "3b", 0, 0, 0.5], ["O", "6c", 0, 0, 0.1402], ["O", "6c", 0, 0, 0.3938]], "relaxed_in": "r²SCAN", "starting_structure": "a calculated one from the Materials Project"}, "ground_state": {"method": "r²SCAN", "program": "dft", "energy_above_hull_meV_per_atom": 0, "magnetic_order": "none"}, "notes_on_the_results": {"notes": ["The conductivity would be 4% higher without four-phonon scattering, and 1% higher in the relaxation-time approximation.", "Our own correction for the longest sound waves, which phono3py's mesh samples poorly, gives 9% of the conductivity.", "The grains' walls are taken to scatter every phonon. The conductivity in grains includes 0.25 W/(m K) of tunnelling, which was calculated again with the walls' scattering added to the modes' widths. The values by axis within one grain include tunnelling.", "Tunnelling isn't calculated again for the mean values without four-phonon scattering and with one isotope of each element, but is held at 0.25 W/(m K).", "By the fitted force constants, the lowest optical mode at Γ is 125 cm⁻¹, moving the atoms mostly perpendicular to c, with 68% of its kinetic energy on Sr and 30% on U; and the lowest mode of the waves that double the cell, at q = (0, 0, 3/2), is 69 cm⁻¹, moving the atoms mostly perpendicular to c, with 90% of its kinetic energy on U and 10% on O. A mode can be low because its atoms are heavy, so these shares needn't show which atom is held most loosely.", "A separate calculation of its harmonic spectrum, by frozen waves, found no imaginary mode at its own wavevectors."]}, "run_times": {"this_property": ["Drawing of randomly displaced supercells: 1 s on 4 vCPUs (Intel Xeon).", "r²SCAN single point, 128 runs: from 6 s (18 atoms, 2×2×2 k-mesh) to 25 s (30 atoms, 16 k-points) on 4 vCPUs (AMD EPYC), summing to 27 min.", "r²SCAN DFPT permittivity and Born charges with their ground state (6 atoms, 196 k-points, 256-point k-mesh for the field's response in a reduced basis, 576-point k-mesh for the sum of the electric susceptibility): 2.5 min on 4 vCPUs (AMD EPYC).", "phono3py and FourPhonon, phonon Boltzmann transport with three-phonon scattering and randomly sampled four-phonon processes, after a fit of force constants to given forces (6 atoms, 2,025 three-phonon q-points): 3.4 min on 16 vCPUs (AMD EPYC).", "Together these used 2.9 vCPU-hours."]}}